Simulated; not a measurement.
{"formula": "Sr2CaAl2As4", "space_group": "C2/m", "property": "orbital make-up of the electronic states", "method": {"name": "r²SCAN+rVV10, with Löwdin's projections of the states", "program": "our DFT code", "known_error": "In our tests on 61 crystals, our DFT code and VASP agreed within 0.05 eV on a centre and 1 point on a share nine times in ten, but another choice of orbitals often changes a share by 10 to 60% of itself, and typically moves a centre by 0.1 eV, or by 0.3 for an early metal's d and 0.7 for a metal's p."}, "notes": ["Our DFT code projects the states on free atoms' orbitals, made orthogonal by Löwdin's method, and our own script averages over energy, so counts and shares are approximate.", "A shell's centre is the mean energy of the middle 80% of its filled states, over all its element's atoms, and its marks are the means around their 10% and 90% points. Its count includes its share of the bonds, so a formally empty shell has one too.", "Energies are from the valence-band top, and states are counted down to −17 eV. A shell may have gaps between its marks, so its centre is a mean and needn't be a level. Weight in a distant band can pull a mark far out, and the centre too.", "The shares of the highest filled and the lowest empty state are means over any states that are degenerate with them. Those within 0.3 eV can differ, since a flatter band nearby can outweigh that state.", "The rest of the states lies in shells that aren't named, such as most elements' outer s, or in no orbital, as between the atoms. Most metals' empty p shells aren't projected on, so their neighbours' counts and shares take in part of that weight.", "The empty d shells of Sr and Ca are projected on for the shares, and not for the counts.", "The d shells of Sr and Ca are wide enough to take in part of the neighbours' states, so their weight in the filled states can be too high."], "caution": "The crystal's structure or ground state is in some doubt; see the notes after the results.", "structure": {"cell": {"a": 15.612, "b": 4.059, "c": 7.527, "beta": 109.82}, "sites": [["Sr", "4i", 0.1222, 0, 0.5422], ["Ca", "2a", 0, 0, 0], ["Al", "4i", 0.3291, 0, 0.0195], ["As", "4i", 0.2133, 0, 0.1954], ["As", "4i", 0.4751, 0, 0.2601]], "relaxed_in": "r²SCAN+rVV10", "starting_structure": "a calculated one from the Alexandria database"}, "values": {"filled_shells": {"Al 3p": {"electrons_per_atom": 1.9, "centre_eV": null, "lower_mark_eV": null, "upper_mark_eV": -2.1}, "As 4s": {"electrons_per_atom": 1.6, "centre_eV": -10.6, "lower_mark_eV": -12.0, "upper_mark_eV": -6.3}, "As 4p": {"electrons_per_atom": 4.4, "centre_eV": -2.54, "lower_mark_eV": -5.1, "upper_mark_eV": -0.9}}, "shares_within_0.3_eV_of_the_valence_band_top_percent": {"As 4p": 78, "Sr 4d": 11, "Al 3p": 3, "Ca 3d": 2, "As 4s": 1, "the rest": 5}, "shares_within_0.3_eV_of_the_conduction_band_bottom_percent": {"Sr 4d": 28, "Al 3p": 27, "As 4s": 6, "Ca 3d": 6, "As 4p": 4, "the rest": 28}, "shares_of_the_highest_filled_state_percent": {"As 4p": 82, "Sr 4d": 9, "Al 3p": 4, "As 4s": 1, "the rest": 4}, "shares_of_the_lowest_empty_state_percent": {"Sr 4d": 31, "Al 3p": 24, "Ca 3d": 8, "As 4s": 6, "As 4p": 2, "the rest": 28}}, "ground_state": {"method": "r²SCAN+rVV10", "program": "our DFT code", "energy_above_hull_meV_per_atom": 42, "magnetic_order": "none"}, "notes_on_the_results": {"notes": ["Part of Al 3p lies far down, among the s bands, which pull its lower mark down to −11.5 eV, and can pull its centre too, which comes out at −5.61 eV, so neither is given as a value.", "The remaining notes are on the crystal's structure and ground state.", "At its size, the gap in r²SCAN+rVV10 is typically 20 to 40% too narrow, by our tests, and can be under half the real one."]}, "run_times": {"this_property": ["Our DFT code, r²SCAN+rVV10 single point with density of states, 2 runs (9 atoms, 256 k-points, 1,568-point k-mesh for the density of states): 38 to 44 s each on 16 vCPUs (AMD EPYC).", "Of these, the runs added for the analysis of the shells (methods run: r²SCAN+rVV10) used 12 vCPU-minutes.", "Of these, the runs added for the analysis of the band edges (methods run: r²SCAN+rVV10) used 10 vCPU-minutes.", "A calculation may also rest on runs that weren't added for it."]}}